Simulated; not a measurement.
{"formula": "Si3N4", "space_group": "P31c", "property": "refractive index and optical absorption", "method": {"name": "r²SCAN by independent particles, moved to HSE06's gap, without excitons, local fields, phonons or spin–orbit coupling", "program": "dft", "known_error": "In our tests on 54 crystals with direct gaps over 1.2 eV, it missed the refractive index measured below the gap by 3% on average, while Abbe numbers were about a quarter too high, and absorption near the edge was often only half the measured."}, "notes": ["The onsets share the error of HSE06's gap. In our tests on 19 crystals other than halides to which it gave over 6 eV, HSE06 missed the measured gap, mostly an edge of absorption, by 0.65 eV on average, and was usually too narrow.", "The remaining notes are on the crystal's structure and ground state.", "The gap in r²SCAN is typically 20 to 30% too narrow, by our tests."], "values": {"refractive_index_at_long_wavelengths": 1.96, "electronic_permittivity": 3.83, "refractive_index_at_589_nm": 1.98, "refractive_index_at_589_nm_by_polarisation": {"across c": 1.99, "along c": 1.98}, "birefringence_at_long_wavelengths": 0.011, "birefringence_at_589_nm": 0.011, "abbe_number": 55, "onset_of_direct_absorption_at_1_per_μm_eV": 6.57, "onset_above_band_gap_eV": 0.43, "onset_of_direct_absorption_at_10_per_μm_eV": 7.3, "direct_absorption_at_589_nm_per_μm": 0, "efficiency_of_an_ideal_solar_cell_0.5_μm_thick_by_direct_absorption_percent": 0.0}, "measured": ["The measured optical gap is 5.6 eV, read as the energy of exciton creation, at an unstated temperature, by diffuse reflectance, taken here to be of the form with space group P31c (assessed by ten Kate et al., Journal of Materials Chemistry C, 2017).", "A measured optical gap includes the effect of vibrations, which usually narrow it, by as much as 1 eV in the widest gaps. The exciton's binding lowers it too, and only some calculations include that. It can lie above a calculated one where the gap is indirect or forbidden, or where it is read from a Tauc plot, which depends on the kind of transition that is assumed.", "Measured on Si3N4 (P63/m): electronic permittivity 4.", "Measured on Si3N4 (amorphous): electronic permittivity 3.8.", "Measured: refractive index 2.1 (α, single crystal).", "Measured: refractive index 2.05 (α, at 589 nm, in the basal plane).", "Measured: refractive index 2.02 (α, single crystal, at 589 nm, along c, immersion)."], "structure": {"cell": {"a": 7.752, "c": 5.619}, "sites": [["Si", "6c", 0.082, 0.5125, 0], ["Si", "6c", 0.0863, 0.8328, 0.2922], ["N", "2a", 0, 0, 0.2928], ["N", "2b", "1/3", "2/3", 0.9445], ["N", "6c", 0.0034, 0.6852, 0.0386], ["N", "6c", 0.0455, 0.3902, 0.2727]], "relaxed_in": "r²SCAN", "starting_structure": "a calculated one from the Materials Project"}, "ground_state": {"method": "r²SCAN", "program": "dft", "energy_above_hull_meV_per_atom": 0, "magnetic_order": "none"}, "notes_on_the_results": {"notes": ["Every transition is moved up by 0.80 eV, which makes the least direct gap 6.20 eV, as in HSE06. The band gap in HSE06 is 6.14 eV, and without phonons nothing is absorbed between the two.", "The transition across r²SCAN's least direct gap, at Γ, is weak: its Kane energy 2|p|²/m is 0.03 eV, as a mean over polarisations (0.05 across c and 0.00 along c). That is summed over the 2 transitions within about 0.03 eV of the lowest. The first transition at that point whose mean Kane energy is 1 eV or more lies 1.44 eV higher.", "Direct absorption that is under 1 per μm, but can still matter in a thick piece, begins at the least direct gap of 6.20 eV.", "The polarisations' onsets lie close together: their spread, from where one reaches 1 per μm to where all do, is 0.02 eV.", "Up to 13 eV, the mean ε₂, smoothed, has a peak of 7.0 at 11.4 eV."]}, "run_times": {"this_property": ["HSE06 single point with band energies (28 atoms, 24 k-points, bands at 1 k-point): 43 s on 16 vCPUs (AMD EPYC).", "r²SCAN single point with independent-particle optics, 2 runs (28 atoms, 80 k-points): 19 s (1 k-point for the optics, 47 empty bands) and 6.2 min (70 empty bands) on 4 vCPUs (Intel Xeon).", "Together these used 37 vCPU-minutes."]}}